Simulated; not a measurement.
{"formula": "FrCuMnF6", "space_group": "P-1", "property": "orbital make-up of the electronic states", "method": {"name": "r²SCAN+U (U = 1.7 eV on Mn), with Löwdin's projections of the states", "program": "our DFT code", "known_error": "In our tests on eleven compounds of Cr to Ni, VASP's U, which acts on other orbitals than our DFT code's, gave the d states 1 to 9 points more of the valence edge, in one made the lowest empty state another band's, and moved the d states' centre up by up to 0.4 eV and the anion's p down by up to 0.6 in the five where those were compared, while another choice of orbitals often changes a share by 10 to 60% of itself."}, "notes": ["Our DFT code projects the states on free atoms' orbitals, made orthogonal by Löwdin's method, and our own script averages over energy, so counts and shares are approximate.", "A shell's centre is the mean energy of the middle 80% of its filled states, over all its element's atoms, and its marks are the means around their 10% and 90% points. Its count includes its share of the bonds, so a formally empty shell has one too.", "What a shell has below the lowest energy that is counted, as in the 2s bands of N, O and F, is left out, so its count can be short.", "Energies are from the valence-band top, and states are counted down to −12 eV. A shell may have gaps between its marks, so its centre is a mean and needn't be a level. Weight in a distant band can pull a mark far out, and the centre too.", "The U lowers the filled states of the shell that it acts on and raises the empty ones, so these figures depend on its size.", "The shares of the highest filled and the lowest empty state are means over any states that are degenerate with them. Those within 0.3 eV can differ, since a flatter band nearby can outweigh that state.", "The rest of the states lies in shells that aren't named, such as most elements' outer s, or in no orbital, as between the atoms. Most metals' empty p shells aren't projected on, so their neighbours' counts and shares take in part of that weight.", "The values leave out spin–orbit coupling.", "The remaining notes are on the crystal's structure and ground state.", "Nearly all the compounds of Fr from which the hull is built are copies of like elements' compounds, so a missing competing phase is likelier than usual.", "r²SCAN+U can choose the wrong magnetic order, or give one to a crystal that really has none.", "With a U, an order of the d orbitals can distort a crystal far more than it really does."], "caution": "The crystal's structure or ground state is in some doubt; see the notes after the results.", "values": {"filled_shells": {"Cu 3d": {"electrons_per_atom": 9.1, "centre_eV": -1.98, "lower_mark_eV": -5.1, "upper_mark_eV": -0.6}, "Mn 3d": {"electrons_per_atom": 4.8, "centre_eV": -4.1, "lower_mark_eV": -6.5, "upper_mark_eV": -1.4}, "F 2p": {"electrons_per_atom": 5.7, "centre_eV": -4.31, "lower_mark_eV": -6.2, "upper_mark_eV": -2.5}}, "shares_within_0.3_eV_of_the_valence_band_top_percent": {"Cu 3d": 77, "F 2p": 17, "Mn 3d": 3, "the rest": 3}, "shares_within_0.3_eV_of_the_conduction_band_bottom_percent": {"Cu 3d": 40, "Mn 3d": 30, "F 2p": 25, "the rest": 4}, "shares_of_the_highest_filled_state_percent": {"Cu 3d": 76, "F 2p": 19, "Mn 3d": 3, "the rest": 3}, "shares_of_the_lowest_empty_state_percent": {"Cu 3d": 75, "F 2p": 17, "Mn 3d": 3, "the rest": 5}, "other_spins_edge_below_the_valence_band_top_eV": 0.16, "other_spins_edge_above_the_conduction_band_bottom_eV": 0.08, "top_and_bottom_have_opposite_spins": true}, "structure": {"cell": {"a": 7.152, "b": 7.255, "c": 7.457, "alpha": 62.13, "beta": 62.31, "gamma": 61.79}, "sites": [["Fr", "2i", 0.3804, 0.3733, 0.3616], ["Cu", "1a", 0, 0, 0], ["Cu", "1d", 0.5, 0, 0], ["Mn", "1b", 0, 0, 0.5], ["Mn", "1c", 0, 0.5, 0], ["F", "2i", 0.0441, 0.0935, 0.6668], ["F", "2i", 0.067, 0.6627, 0.7095], ["F", "2i", 0.0792, 0.6768, 0.0533], ["F", "2i", 0.3013, 0.9315, 0.3527], ["F", "2i", 0.3041, 0.9508, 0.9252], ["F", "2i", 0.3343, 0.3025, 0.9449]], "relaxed_in": "r²SCAN+U (U = 1.7 eV on Mn)", "starting_structure": "a guess, made by putting other elements into another crystal's structure, with its cell estimated from like compounds, by learned potentials and a fit to DFT's volumes"}, "ground_state": {"method": "r²SCAN+U", "program": "our DFT code", "energy_above_hull_meV_per_atom": 0, "magnetic_order": "ferrimagnetic", "kind_of_order_is_decided_in_this_method": false}, "notes_on_the_results": {"notes": ["The remaining notes are on the crystal's structure and ground state.", "The crystal's relaxation began in space group Imma with 18 atoms in the primitive cell, and didn't keep that symmetry.", "The magnetic order is undecided, since an order that lay near or below parallel spins in rougher runs has no final run on this structure.", "The electrons with a U may settle in several states, and this is the lowest that a search found in this cell.", "The crystal has moments on Cu, which has no U, and in our tests on such compounds the gap in r²SCAN+U was typically a third of HSE06's."]}, "run_times": {"this_property": ["Our DFT code, r²SCAN+U single point with density of states (18 atoms, 80 k-points, 810-point k-mesh for the density of states, spin-polarised): 14 min on 16 vCPUs (Intel Xeon)."]}}